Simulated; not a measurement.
{"formula": "Ca5(PO4)3Br", "space_group": "P6_3/m", "property": "infrared spectrum", "method": {"name": "r²SCAN, from the harmonic vibrations at Γ and the Born charges", "program": "dft", "known_error": "In our tests of r²SCAN on 200 measured infrared and Raman lines of 41 crystals, half of the frequencies were within 1.6% and nine in ten within 7%, soft ones worst, but no intensity was compared with a measurement."}, "notes": ["By symmetry, the optical modes are 12Ag + 8E1g + 12E2g, seen in Raman spectra alone; 8Au + 12E1u, seen in infrared spectra alone; and 8Bg + 13Bu + 9E2u, seen in neither.", "Only a few kinds of bond are examined in naming a mode's motion, so it may also stretch others.", "The lines are at their harmonic, transverse frequencies. Stability away from Γ wasn't calculated. Intensities are areas, averaged over directions and for a mole of the formula as it's written. A relative one has the largest as 100, and is null where symmetry forbids the line. Brackets give the direction of the field that is absorbed. Only the main shares of the kinetic energy are given.", "The remaining notes are on the crystal's structure and ground state.", "The gap in r²SCAN is typically 20 to 30% too narrow, by our tests."], "values": {"infrared_active_lines": 20, "strongest_line_cm-1": 1016, "its_intensity_km_per_mol": 4294, "total_intensity_km_per_mol": 13213, "highest_polar_longitudinal_frequency_cm-1": 1122, "lines": [{"frequency_cm-1": 42, "symmetry": "Au (∥ c)", "relative_intensity": 0, "raman_active": false, "kinetic_energy": "Br 80%"}, {"frequency_cm-1": 71, "symmetry": "E2u", "relative_intensity": null, "raman_active": false, "kinetic_energy": "Br 53%, O 31%"}, {"frequency_cm-1": 84, "symmetry": "E1u (⊥ c)", "relative_intensity": 2, "raman_active": false, "kinetic_energy": "Br 37%, Ca 30%, O 27%"}, {"frequency_cm-1": 85, "symmetry": "E1g", "relative_intensity": null, "raman_active": true, "kinetic_energy": "O 56%, Ca 41%"}, {"frequency_cm-1": 96, "symmetry": "Bu", "relative_intensity": null, "raman_active": false, "kinetic_energy": "O 51%, Ca 28%, P 21%", "motion": "shifts PO₄ groups"}, {"frequency_cm-1": 116, "symmetry": "Ag", "relative_intensity": null, "raman_active": true, "kinetic_energy": "Ca 56%, O 36%"}, {"frequency_cm-1": 118, "symmetry": "E2g", "relative_intensity": null, "raman_active": true, "kinetic_energy": "Ca 51%, O 46%"}, {"frequency_cm-1": 119, "symmetry": "Bg", "relative_intensity": null, "raman_active": false, "kinetic_energy": "O 71%, Ca 28%", "motion": "turns PO₄ groups"}, {"frequency_cm-1": 129, "symmetry": "E1g", "relative_intensity": null, "raman_active": true, "kinetic_energy": "Ca 50%, O 33%, P 16%"}, {"frequency_cm-1": 131, "symmetry": "E2u", "relative_intensity": null, "raman_active": false, "kinetic_energy": "Ca 42%, O 35%, P 21%"}, {"frequency_cm-1": 134, "symmetry": "E2u", "relative_intensity": null, "raman_active": false, "kinetic_energy": "Br 40%, Ca 39%, O 19%"}, {"frequency_cm-1": 138, "symmetry": "E2g", "relative_intensity": null, "raman_active": true, "kinetic_energy": "Ca 56%, O 32%"}, {"frequency_cm-1": 141, "symmetry": "E1u (⊥ c)", "relative_intensity": 14, "raman_active": false, "kinetic_energy": "Ca 48%, O 39%"}, {"frequency_cm-1": 145, "symmetry": "Au (∥ c)", "relative_intensity": 2, "raman_active": false, "kinetic_energy": "O 85%", "motion": "turns PO₄ groups"}, {"frequency_cm-1": 151, "symmetry": "Bg", "relative_intensity": null, "raman_active": false, "kinetic_energy": "O 44%, Ca 44%"}, {"frequency_cm-1": 156, "symmetry": "Bu", "relative_intensity": null, "raman_active": false, "kinetic_energy": "Br 39%, Ca 33%, O 27%"}, {"frequency_cm-1": 161, "symmetry": "Ag", "relative_intensity": null, "raman_active": true, "kinetic_energy": "O 61%, P 21%, Ca 17%", "motion": "shifts PO₄ groups"}, {"frequency_cm-1": 171, "symmetry": "E2g", "relative_intensity": null, "raman_active": true, "kinetic_energy": "O 55%, P 23%, Ca 22%", "motion": "shifts PO₄ groups"}, {"frequency_cm-1": 171, "symmetry": "E1u (⊥ c)", "relative_intensity": 3, "raman_active": false, "kinetic_energy": "Br 39%, Ca 32%, O 20%"}, {"frequency_cm-1": 179, "symmetry": "Bu", "relative_intensity": null, "raman_active": false, "kinetic_energy": "Br 57%, O 25%, Ca 18%"}, {"frequency_cm-1": 179, "symmetry": "Au (∥ c)", "relative_intensity": 2, "raman_active": false, "kinetic_energy": "Ca 75%, O 24%"}, {"frequency_cm-1": 193, "symmetry": "E1g", "relative_intensity": null, "raman_active": true, "kinetic_energy": "O 51%, Ca 47%"}, {"frequency_cm-1": 194, "symmetry": "E2g", "relative_intensity": null, "raman_active": true, "kinetic_energy": "O 48%, Ca 42%"}, {"frequency_cm-1": 196, "symmetry": "Bu", "relative_intensity": null, "raman_active": false, "kinetic_energy": "Ca 84%"}, {"frequency_cm-1": 204, "symmetry": "E2u", "relative_intensity": null, "raman_active": false, "kinetic_energy": "Ca 52%, O 43%"}, {"frequency_cm-1": 204, "symmetry": "Ag", "relative_intensity": null, "raman_active": true, "kinetic_energy": "O 45%, Ca 41%"}, {"frequency_cm-1": 219, "symmetry": "E1u (⊥ c)", "relative_intensity": 22, "raman_active": false, "kinetic_energy": "O 48%, Ca 36%, P 15%"}, {"frequency_cm-1": 221, "symmetry": "E1g", "relative_intensity": null, "raman_active": true, "kinetic_energy": "O 63%, Ca 31%"}, {"frequency_cm-1": 223, "symmetry": "Bg", "relative_intensity": null, "raman_active": false, "kinetic_energy": "O 50%, Ca 34%, P 16%"}, {"frequency_cm-1": 227, "symmetry": "E2u", "relative_intensity": null, "raman_active": false, "kinetic_energy": "O 81%", "motion": "turns PO₄ groups"}, {"frequency_cm-1": 227, "symmetry": "Bu", "relative_intensity": null, "raman_active": false, "kinetic_energy": "O 62%, P 32%", "motion": "shifts PO₄ groups"}, {"frequency_cm-1": 229, "symmetry": "E1u (⊥ c)", "relative_intensity": 7, "raman_active": false, "kinetic_energy": "Ca 78%, O 19%"}, {"frequency_cm-1": 243, "symmetry": "Ag", "relative_intensity": null, "raman_active": true, "kinetic_energy": "O 55%, Ca 28%, P 16%"}, {"frequency_cm-1": 246, "symmetry": "Bg", "relative_intensity": null, "raman_active": false, "kinetic_energy": "O 51%, Ca 40%"}, {"frequency_cm-1": 262, "symmetry": "Au (∥ c)", "relative_intensity": 22, "raman_active": false, "kinetic_energy": "Ca 55%, O 34%"}, {"frequency_cm-1": 263, "symmetry": "E2g", "relative_intensity": null, "raman_active": true, "kinetic_energy": "Ca 80%"}, {"frequency_cm-1": 265, "symmetry": "Au (∥ c)", "relative_intensity": 4, "raman_active": false, "kinetic_energy": "O 79%, Ca 20%", "motion": "turns PO₄ groups"}, {"frequency_cm-1": 265, "symmetry": "Ag", "relative_intensity": null, "raman_active": true, "kinetic_energy": "Ca 62%, O 32%"}, {"frequency_cm-1": 271, "symmetry": "E1g", "relative_intensity": null, "raman_active": true, "kinetic_energy": "O 63%, Ca 29%"}, {"frequency_cm-1": 276, "symmetry": "E2u", "relative_intensity": null, "raman_active": false, "kinetic_energy": "O 59%, Ca 37%"}, {"frequency_cm-1": 280, "symmetry": "Bg", "relative_intensity": null, "raman_active": false, "kinetic_energy": "Ca 51%, O 48%"}, {"frequency_cm-1": 281, "symmetry": "Bu", "relative_intensity": null, "raman_active": false, "kinetic_energy": "O 59%, Ca 28%"}, {"frequency_cm-1": 283, "symmetry": "E2g", "relative_intensity": null, "raman_active": true, "kinetic_energy": "O 47%, Ca 40%"}, {"frequency_cm-1": 301, "symmetry": "E1u (⊥ c)", "relative_intensity": 15, "raman_active": false, "kinetic_energy": "O 56%, Ca 37%"}, {"frequency_cm-1": 306, "symmetry": "Ag", "relative_intensity": null, "raman_active": true, "kinetic_energy": "Ca 84%"}, {"frequency_cm-1": 324, "symmetry": "Bu", "relative_intensity": null, "raman_active": false, "kinetic_energy": "Ca 96%"}, {"frequency_cm-1": 413, "symmetry": "Bg", "relative_intensity": null, "raman_active": false, "kinetic_energy": "O 98%", "motion": "bends PO₄ groups"}, {"frequency_cm-1": 415, "symmetry": "E1g", "relative_intensity": null, "raman_active": true, "kinetic_energy": "O 99%", "motion": "bends PO₄ groups"}, {"frequency_cm-1": 430, "symmetry": "E2u", "relative_intensity": null, "raman_active": false, "kinetic_energy": "O 100%", "motion": "bends PO₄ groups"}, {"frequency_cm-1": 439, "symmetry": "E2g", "relative_intensity": null, "raman_active": true, "kinetic_energy": "O 96%", "motion": "bends PO₄ groups"}, {"frequency_cm-1": 450, "symmetry": "Ag", "relative_intensity": null, "raman_active": true, "kinetic_energy": "O 92%", "motion": "bends PO₄ groups"}, {"frequency_cm-1": 459, "symmetry": "E1u (⊥ c)", "relative_intensity": 0, "raman_active": false, "kinetic_energy": "O 97%", "motion": "bends PO₄ groups"}, {"frequency_cm-1": 464, "symmetry": "Au (∥ c)", "relative_intensity": 1, "raman_active": false, "kinetic_energy": "O 100%", "motion": "bends PO₄ groups"}, {"frequency_cm-1": 479, "symmetry": "Bu", "relative_intensity": null, "raman_active": false, "kinetic_energy": "O 96%", "motion": "bends PO₄ groups"}, {"frequency_cm-1": 547, "symmetry": "Au (∥ c)", "relative_intensity": 11, "raman_active": false, "kinetic_energy": "O 74%, P 26%", "motion": "bends PO₄ groups"}, {"frequency_cm-1": 548, "symmetry": "E2u", "relative_intensity": null, "raman_active": false, "kinetic_energy": "O 74%, P 25%", "motion": "bends PO₄ groups"}, {"frequency_cm-1": 553, "symmetry": "E1u (⊥ c)", "relative_intensity": 5, "raman_active": false, "kinetic_energy": "O 72%, P 26%", "motion": "bends PO₄ groups"}, {"frequency_cm-1": 556, "symmetry": "Bu", "relative_intensity": null, "raman_active": false, "kinetic_energy": "O 69%, P 28%", "motion": "bends PO₄ groups"}, {"frequency_cm-1": 561, "symmetry": "E2g", "relative_intensity": null, "raman_active": true, "kinetic_energy": "O 70%, P 28%", "motion": "bends PO₄ groups"}, {"frequency_cm-1": 570, "symmetry": "Ag", "relative_intensity": null, "raman_active": true, "kinetic_energy": "O 74%, P 22%", "motion": "bends PO₄ groups"}, {"frequency_cm-1": 583, "symmetry": "E1g", "relative_intensity": null, "raman_active": true, "kinetic_energy": "O 78%, P 21%", "motion": "bends PO₄ groups"}, {"frequency_cm-1": 596, "symmetry": "Bg", "relative_intensity": null, "raman_active": false, "kinetic_energy": "O 82%, P 16%", "motion": "bends PO₄ groups"}, {"frequency_cm-1": 598, "symmetry": "E1u (⊥ c)", "relative_intensity": 12, "raman_active": false, "kinetic_energy": "O 76%, P 23%", "motion": "bends PO₄ groups"}, {"frequency_cm-1": 609, "symmetry": "Ag", "relative_intensity": null, "raman_active": true, "kinetic_energy": "O 76%, P 22%", "motion": "bends PO₄ groups"}, {"frequency_cm-1": 613, "symmetry": "Bu", "relative_intensity": null, "raman_active": false, "kinetic_energy": "O 82%, P 16%", "motion": "bends PO₄ groups"}, {"frequency_cm-1": 615, "symmetry": "E2g", "relative_intensity": null, "raman_active": true, "kinetic_energy": "O 79%, P 20%", "motion": "bends PO₄ groups"}, {"frequency_cm-1": 947, "symmetry": "Bu", "relative_intensity": null, "raman_active": false, "kinetic_energy": "O 97%", "motion": "stretches P–O symmetrically"}, {"frequency_cm-1": 948, "symmetry": "Ag", "relative_intensity": null, "raman_active": true, "kinetic_energy": "O 97%", "motion": "stretches P–O symmetrically"}, {"frequency_cm-1": 950, "symmetry": "E1u (⊥ c)", "relative_intensity": 1, "raman_active": false, "kinetic_energy": "O 100%", "motion": "stretches P–O symmetrically"}, {"frequency_cm-1": 953, "symmetry": "E2g", "relative_intensity": null, "raman_active": true, "kinetic_energy": "O 98%", "motion": "stretches P–O symmetrically"}, {"frequency_cm-1": 994, "symmetry": "E2g", "relative_intensity": null, "raman_active": true, "kinetic_energy": "O 61%, P 39%", "motion": "stretches P–O antisymmetrically"}, {"frequency_cm-1": 1010, "symmetry": "Ag", "relative_intensity": null, "raman_active": true, "kinetic_energy": "O 60%, P 39%", "motion": "stretches P–O antisymmetrically"}, {"frequency_cm-1": 1015, "symmetry": "Bu", "relative_intensity": null, "raman_active": false, "kinetic_energy": "O 60%, P 39%", "motion": "stretches P–O antisymmetrically"}, {"frequency_cm-1": 1015, "symmetry": "Au (∥ c)", "relative_intensity": 58, "raman_active": false, "kinetic_energy": "O 59%, P 41%", "motion": "stretches P–O antisymmetrically"}, {"frequency_cm-1": 1016, "symmetry": "E1u (⊥ c)", "relative_intensity": 100, "raman_active": false, "kinetic_energy": "O 58%, P 42%", "motion": "stretches P–O antisymmetrically"}, {"frequency_cm-1": 1026, "symmetry": "E2u", "relative_intensity": null, "raman_active": false, "kinetic_energy": "O 58%, P 42%", "motion": "stretches P–O antisymmetrically"}, {"frequency_cm-1": 1027, "symmetry": "E1g", "relative_intensity": null, "raman_active": true, "kinetic_energy": "O 57%, P 43%", "motion": "stretches P–O antisymmetrically"}, {"frequency_cm-1": 1048, "symmetry": "Bg", "relative_intensity": null, "raman_active": false, "kinetic_energy": "O 56%, P 44%", "motion": "stretches P–O antisymmetrically"}, {"frequency_cm-1": 1058, "symmetry": "E2g", "relative_intensity": null, "raman_active": true, "kinetic_energy": "O 56%, P 44%", "motion": "stretches P–O antisymmetrically"}, {"frequency_cm-1": 1073, "symmetry": "E1u (⊥ c)", "relative_intensity": 25, "raman_active": false, "kinetic_energy": "O 55%, P 45%", "motion": "stretches P–O antisymmetrically"}, {"frequency_cm-1": 1083, "symmetry": "Ag", "relative_intensity": null, "raman_active": true, "kinetic_energy": "O 57%, P 43%", "motion": "stretches P–O antisymmetrically"}, {"frequency_cm-1": 1141, "symmetry": "Bu", "relative_intensity": null, "raman_active": false, "kinetic_energy": "O 56%, P 44%", "motion": "stretches P–O antisymmetrically"}]}, "structure": {"cell": {"a": 9.811, "c": 6.688}, "sites": [["Ca", "4f", "1/3", "2/3", 0.0055], ["Ca", "6h", 0.2706, 0.0207, 0.25], ["P", "6h", 0.4147, 0.3806, 0.25], ["O", "6h", 0.1422, 0.6404, 0.25], ["O", "6h", 0.5368, 0.1343, 0.25], ["O", "12i", 0.0852, 0.3583, 0.5642], ["Br", "2b", 0, 0, 0]], "relaxed_in": "r²SCAN", "starting_structure": "a calculated one from the Materials Cloud three-dimensional crystals database, as copied in the data set Massive Atomic Diversity"}, "ground_state": {"method": "r²SCAN", "program": "dft", "energy_above_hull_meV_per_atom": 0, "magnetic_order": "none"}, "notes_on_the_results": {"notes": ["The Born charges, as means over directions and each element's atoms, are 2.49 for Ca, 3.38 for P, −1.79 for O and −1.14 for Br. A line's dipole needn't follow from the mean Born charges, since their principal values run from −2.71 to −1.22 for O."]}, "run_times": {"this_property": ["r²SCAN DFPT Γ-point phonons, permittivity and Born charges with their ground state (42 atoms, 36 k-points, further k-points of its own for the field's response): 2.6 min on 16 vCPUs (AMD EPYC)."]}}